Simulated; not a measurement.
{"formula": "SrRhGe3", "space_group": "I4mm", "property": "surface energy and work function", "of": {"face": "(1 0 1)", "terminations": ["half a plane of Sr, with Ge at 1.01 Å and Rh at 1.43 Å beneath it as cut", "half a plane of Sr, with Ge at 1.03 Å and Ge at 1.67 Å beneath it as cut"]}, "method": {"name": "r²SCAN on a slab", "program": "dft", "known_error": "In our r²SCAN tests, work functions were 0.2 eV too low on average and up to 0.7 (37 faces of 16 crystals), and five elements' mean surface energies within 21% of measurement; compounds' are untested."}, "notes": ["The surface stress is rough: in our test on one face of a metal, it went from 0.8 to 1.9 N/m with the mesh and the thickness.", "The cut leaves half of one plane on each side, and a face that ends in a whole plane can have very different values.", "The cut breaks 24.3 Sr–Ge (3.28 to 3.40 Å), 10.1 Sr–Rh (3.49 to 3.56 Å), 4.1 Ge–Ge (2.73 Å) and 4.1 Rh–Ge (2.46 Å) bonds per nm², for the two new faces together.", "The slab's two sides differ, so its energy and stress are their means, and any pair of numbers is in the order of the terminations.", "The slab is bare and stoichiometric. A learned potential (PET-OMat) chose its cut and starting positions, from which r²SCAN relaxed it, with its middle held. A reconstruction may have been missed, and no other thickness was tried."], "values": {"mean_surface_energy_J_per_m2": 1.01, "work_function_eV": [2.87, 2.73], "mean_tensile_surface_stress_averaged_over_directions_N_per_m": 1.4, "outer_atoms_move_out_from_slab_middle_A": [{"Sr": -0.22}, {"Sr": -0.28}]}, "structure": {"cell": {"a": 4.454, "c": 10.135}, "sites": [["Sr", "2a", 0, 0, 0], ["Rh", "2a", 0, 0, 0.351], ["Ge", "2a", 0, 0, 0.5904], ["Ge", "4b", 0, 0.5, 0.2468]], "relaxed_in": "r²SCAN", "starting_structure": "a calculated one from the Open Quantum Materials Database", "slab": {"atoms": 40, "thickness_A": 16.3, "surface_cell": {"a": 5.97, "b": 8.68, "gamma": 107.7}}}, "ground_state": {"method": "r²SCAN", "program": "dft", "energy_above_hull_meV_per_atom": 0, "magnetic_order": "none"}, "notes_on_the_results": {"notes": ["Another cut of this face gives 1.04 J/m², as the mean of its two sides."]}, "run_times": {"this_property": ["The learned potential PET-OMat, first guess at the structure, which DFT may not use (5 atoms): 9 s on 4 vCPUs (AMD EPYC).", "The learned potential PET-OMat, screening and relaxations of candidate slabs, 3 runs (at most 112 atoms): from 28 s (1 face) to 2.5 min (12 faces) on 16 vCPUs (Intel Xeon), summing to 3.5 min.", "r²SCAN relaxation in a fixed cell, 5 runs (cell with vacuum): from 14 s (15 atoms, 81 k-points, 4 steps) to 3.2 min (40 atoms, 35 k-points, 5 steps) on 16 vCPUs (AMD EPYC), summing to 6.5 min.", "r²SCAN single point, 6 runs: from 26 s (10 atoms, 1,053 k-points) to 3.6 min (40 atoms, 70 k-points, cell with vacuum) on 16 vCPUs (AMD EPYC), summing to 8.9 min.", "r²SCAN single point, 4 runs: from 24 s (5 atoms, 13×13×13 k-mesh) to 85 s (5 atoms, 2,704 k-points) on 4 vCPUs (AMD EPYC), summing to 4.1 min.", "Together these used 5.3 vCPU-hours.", "These runs were for 5 cuts of its faces together."]}}